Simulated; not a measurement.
{"formula": "AgBiSCl2", "space_group": "Cmcm", "property": "Seebeck coefficient against doping and temperature", "of": {"carriers": "electrons"}, "method": {"name": "Boltzmann equation at a constant relaxation time, on HSE06's bands with spin–orbit coupling, as our own script fitted them to its levels and r²SCAN's", "program": "The DFT code and BoltzTraP2 26.3.1", "known_error": "In our tests on 16 doped crystals with gaps under 1 eV in r²SCAN, it missed 66 measured coefficients by 20 μV/K in the median, and nine in ten by under 70. Our checks add no k-points between the lines that a note describes, so a value can occasionally be off by several times what they show, above all where many bands cross near an edge, as in a supercell."}, "notes": ["Each mass is that of one parabolic band with as many electrons and the same conductivity or Seebeck coefficient.", "While one sign of carrier conducts, the coefficient depends on how the relaxation time changes with energy, and not on its length. The second set of values has scattering in proportion to the density of states, which in doped crystals missed measurements by more, nearly always falling short, and sometimes had the wrong sign.", "The highest power factor is sought among the dopings of 10¹⁷ to 10²¹ per cm³ that give the coefficient the carriers' own sign, and leave the Fermi level within 0.5 eV of the gap.", "Doping only moves the Fermi level in the static crystal's bands, which is crude at 10²¹ per cm³. Phonon drag and polarons are left out, and whether the crystal can be so doped or so heated isn't calculated.", "The remaining notes are on the crystal's structure and ground state.", "r²SCAN puts Cu's and Ag's filled d levels too high, so such a compound's gap is typically 1 to 2 eV too narrow, and can close.", "With spin–orbit coupling a gap in r²SCAN is usually too narrow, so it needn't be nearer the real one than the gap without."], "caution": "Some of these results are doubtful; see the notes after them.", "structure": {"cell": {"a": 4.022, "b": 13.846, "c": 8.741}, "sites": [["Ag", "4a", 0, 0, 0], ["Bi", "4c", 0, 0.2911, 0.25], ["S", "4c", 0, 0.9186, 0.25], ["Cl", "8f", 0, 0.3427, 0.5614]], "relaxed_in": "r²SCAN", "starting_structure": "a measured one from the Crystallography Open Database"}, "values": {"net_doping_per_cm3": [1e+18, 1e+19, 1e+20, 1e+21], "seebeck_coefficient_microvolt_per_K": {"300 K": [-494, -298, -122, -25], "600 K": [-580, -382, -192, -50], "900 K": [-629, -431, -237, -74]}, "seebeck_coefficient_with_scattering_by_density_of_states_microvolt_per_K": {"300 K": [-449, -253, -81, -14], "600 K": [-529, -332, -144, -25], "900 K": [-578, -380, -188, -41]}, "seebeck_coefficient_by_axis_microvolt_per_K": {"a": {"300 K": [-496, -300, -126, -30], "600 K": [-586, -388, -199, -58], "900 K": [-637, -439, -246, -82]}, "b": {"300 K": [-486, -288, -100, -37], "600 K": [-568, -371, -184, -62], "900 K": [-630, -434, -244, -97]}, "c": {"300 K": [-488, -292, -116, 6], "600 K": [-564, -366, -173, -3], "900 K": [-601, -403, -206, -22]}}, "conductivity_over_relaxation_time_1e18_per_ohm_m_s": {"300 K": [0.046, 0.45, 4.3, 25], "600 K": [0.04, 0.39, 3.7, 24], "900 K": [0.034, 0.34, 3.2, 23]}, "conductivity_over_relaxation_time_by_axis_1e18_per_ohm_m_s": {"a": {"300 K": [0.095, 0.95, 9.0, 60], "600 K": [0.085, 0.85, 8.1, 59], "900 K": [0.076, 0.76, 7.3, 56]}, "b": {"300 K": [0.005, 0.05, 0.44, 2.9], "600 K": [0.0039, 0.039, 0.35, 2.6], "900 K": [0.0033, 0.033, 0.31, 2.5]}, "c": {"300 K": [0.037, 0.37, 3.3, 11], "600 K": [0.03, 0.3, 2.7, 11], "900 K": [0.023, 0.23, 2.1, 9.5]}}, "undoped_seebeck_coefficient_microvolt_per_K": {"900 K": -297}, "undoped_seebeck_coefficient_with_scattering_by_density_of_states_microvolt_per_K": {"900 K": -632}, "undoped_seebeck_coefficient_by_axis_microvolt_per_K": {"a": {"900 K": -832}, "b": {"900 K": 749}, "c": {"900 K": 165}}, "undoped_conductivity_over_relaxation_time_1e18_per_ohm_m_s": {"900 K": 0.00058}, "undoped_conductivity_over_relaxation_time_by_axis_1e18_per_ohm_m_s": {"a": {"900 K": 0.00094}, "b": {"900 K": 0.00023}, "c": {"900 K": 0.00057}}, "undoped_carriers_of_each_sign_per_cm3": {"900 K": 1.1e+16}, "fermi_level_above_the_conduction_band_bottom_eV": {"300 K": [-0.09, -0.03, 0.06, 0.29], "600 K": [-0.23, -0.11, 0.03, 0.28], "900 K": [-0.4, -0.22, -0.02, 0.27]}, "conductivity_mass_in_electron_masses": {"300 K": [0.62, 0.62, 0.66, 1.1], "600 K": [0.71, 0.71, 0.75, 1.2], "900 K": [0.83, 0.83, 0.87, 1.2]}, "seebeck_mass_in_electron_masses": {"300 K": [1.0, 1.0, 1.0, 0.82], "600 K": [0.98, 0.98, 0.97, 0.84], "900 K": [0.95, 0.95, 0.94, 0.85]}, "highest_power_factor_over_relaxation_time_1e10_W_per_m_K2_s": {"300 K": 6.5, "600 K": 14, "900 K": 21}, "doping_at_that_power_factor_per_cm3": {"300 K": 7e+19, "600 K": 1e+20, "900 K": 2e+20}, "seebeck_coefficient_at_that_power_factor_microvolt_per_K": {"300 K": -145, "600 K": -163, "900 K": -170}, "gap_of_these_bands_eV": 1.55}, "ground_state": {"method": "r²SCAN", "program": "dft", "energy_above_hull_meV_per_atom": 0, "magnetic_order": "none"}, "notes_on_the_results": {"notes": ["The bands are r²SCAN's, corrected by a fit to HSE06's own levels at 39 k-points. Near the edges the fit misses a point that is left out of it by about 1 meV, on average.", "The bands have a gap of 1.55 eV, against a gap of 0.92 eV in r²SCAN with spin–orbit coupling.", "Within 0.3 eV of their bottom, the conduction bands have minima at the zone-boundary point k = (0, 1, 0) (one valley). Here k is in the reciprocal axes of the conventional cell. Valleys with a barrier of under 15 meV between them count as one. Where two bands cross, the interpolation can make the crossing look like a valley.", "The sums count the calculated bands' states within 1.2 eV of the band edges, with BoltzTraP2's limit on the Fermi function's argument (fd._FD_XMAX) set to 60. For the second set, our script finds the mean squared velocity at each energy in bins of 0.005 meV, on up to eight randomly shifted k-meshes.", "BoltzTraP2 interpolated the bands from 639 k-points that symmetry leaves distinct, and misses further points near the edges by about 1 meV. The crystal's lattice planes lie up to 8.7 Å apart, so each k-point near a band edge was put on a line of 12 across the zone, at right angles to those planes. As a check, the sums were repeated with lines of half as many, and with a Fourier series that is smoother from one line to the next, each time with other random shifts. That changes the given tables of Seebeck coefficients and conductivities by 3% or less, with a coefficient's size taken as at least 86 μV/K and at most 500.", "The undoped values hang on the gap, and the coefficient above all on the assumption that electrons and holes have the same relaxation time. At 900 K they hold only for a perfect crystal, since a real one's defects can outnumber so few carriers. At 300 and 600 K so few carriers cross the gap that they aren't given.", "The values without an axis are for grains of all orientations side by side. It can conduct under 5% as well along b as it does at best, so the coefficient there is of little use."]}, "run_times": {"this_property": ["r²SCAN+SOC single point with band energies, 6 runs (10 atoms, 40 k-points): from 12 s (bands at 40 k-points) to 48 s (bands at 86 k-points) on 16 vCPUs, summing to 2.2 min.", "r²SCAN+SOC single point with band energies (10 atoms, 40 k-points, bands at 4 k-points): 22 s on 4 vCPUs (Intel Xeon).", "Gaussian-process model of a hybrid's correction to the bands, 3 runs: 1 s each on 4 vCPUs, summing to 3 s.", "HSE06+SOC single point with band energies, 2 runs (10 atoms, 20 k-points, light settings): 65 s (bands at 12 k-points) and 3.0 min (bands at 18 k-points) on 16 vCPUs.", "r²SCAN+SOC single point with band energies, 3 runs (10 atoms, 40 k-points): from 65 s (bands at 132 k-points) to 68 s (bands at 131 k-points) on 16 vCPUs (Intel Xeon), summing to 3.3 min.", "BoltzTraP2, band interpolation and Boltzmann transport, 3 runs (10 atoms, 5 bands): from 9 s (639 irreducible k-points) to 14 s (440 irreducible k-points) on 4 vCPUs (AMD EPYC), summing to 36 s.", "BoltzTraP2, band interpolation and search for valleys (10 atoms, 5 bands, 250 irreducible k-points): 4 s on 4 vCPUs (AMD EPYC).", "Together these used 2.6 vCPU-hours."]}}